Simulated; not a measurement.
{"formula": "RhAl0.233In0.767", "space_group": "Pm-3m", "property": "random alloy", "of": {"alloy": "RhAl1-xInx", "x": 0.767}, "method": {"name": "r²SCAN on a special quasirandom cell of 60 atoms, at 0 K and without the entropy of mixing", "program": "The DFT code, and icet 4.0 for the arrangement", "known_error": "We have no test on such alloys, and in our tests on eight alloys of two metals, the mixing energy missed the measured or fitted one by 17 meV per atom on average, and by 48 in Cu–Au."}, "notes": ["Neither end member was found to have moments, and the cell was calculated without spin.", "The distances are means over each shared site's 8 nearest atoms.", "The formation energy is relative to fcc Rh, fcc Al and tetragonal In.", "Our list of phases has no other structure of this formula, so none was compared."], "structure": {"cell": {"a": 3.16}, "sites": [["Rh", "1a", 0, 0, 0], [{"Al": 0.233, "In": 0.767}, "1b", 0.5, 0.5, 0.5]], "relaxed_in": "r²SCAN", "starting_structure": "one between the relaxed RhAl and RhIn, both begun in the structure of RhAl, which is a calculated one from the Materials Project"}, "values": {"mixing_energy_meV_per_atom": 41.1, "interaction_parameter_eV_per_shared_site": 0.46, "formation_energy_eV_per_atom": -0.626, "density_g_per_cm3": 10.4, "volume_Å3_per_atom": 15.75, "volume_above_vegards_law_percent": 0.8, "mean_nearest_neighbour_distances_Å": {"Rh–Al": 2.67, "Rh–In": 2.76}}, "ground_state": {"method": "r²SCAN", "program": "dft", "energy_above_hull_meV_per_atom": 41}, "notes_on_the_results": {"notes": ["The mixing energy takes the end members on the cell's own k-points, and would be 40.5 meV per atom with them on their usual meshes. In our tests on small cells of metals, the k-points left errors of up to 4 meV per atom in the mixing energy.", "The structure is the supercell's average, in RhAl's symmetry, and the atoms lie up to 0.21 Å from its sites. A learned potential took the relaxation's first steps, and DFT finished it."]}, "run_times": {"this_property": ["r²SCAN single point, 10 runs (2 atoms): from 2 s (2,048 k-points, light settings) to 28 s (3,000 k-points) on 4 vCPUs, summing to 87 s.", "r²SCAN single point (60 atoms, 100 k-points): 3.4 min on 16 vCPUs (AMD EPYC).", "r²SCAN relaxation, 5 runs (2 atoms): from 4 s (8,788 k-points, 4 steps) to 12 s (2,916 k-points, spin-polarised, 4 steps) on 4 vCPUs, summing to 38 s.", "r²SCAN relaxation (60 atoms, 48 k-points, 5 steps): 3.5 min on 16 vCPUs (AMD EPYC).", "r²SCAN single point with band energies, 2 runs (2 atoms): 3 s (13×13×13 k-mesh, bands at 288 k-points) and 5 s (1,372 k-points, bands at 231 k-points) on 4 vCPUs.", "The learned potential PET-MAD, first guess at the structure, which DFT may not use (2 atoms): 12 s on 4 vCPUs (AMD EPYC).", "The learned potential PET-MAD, relaxations of the shaken end members, with the choice of their supercell (60 atoms): 34 s on 4 vCPUs (AMD EPYC).", "icet and the learned potential PET-MAD, search for a special quasirandom structure, and its relaxation to start DFT from (60 atoms): 33 s on 4 vCPUs (AMD EPYC).", "r²SCAN relaxation, unconverged (60 atoms, 48 k-points, 6 steps): 5.2 min on 16 vCPUs (AMD EPYC).", "Together these used 3.4 vCPU-hours.", "Its runs, timed or not, include those on its pure end members."]}}